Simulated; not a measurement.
{"formula": "Na3PdRh3O8", "space_group": "R-3m", "property": "band gap", "method": {"name": "HSE06, without phonons or spin–orbit coupling, but for the values that name the coupling", "program": "dft", "known_error": "In our tests on 13 compounds of Ru, Rh or Os without moments, to which it gave under 2.3 eV, HSE06's gap was always wider than the measured one, by 0.35 eV on average."}, "notes": ["Coordinates of k are in the reciprocal axes of the conventional cell."], "structure": {"cell": {"a": 6.157, "c": 15.718}, "sites": [["Na", "9d", 0.5, 0, 0.5], ["Pd", "3a", 0, 0, 0], ["Rh", "9e", 0.5, 0, 0], ["O", "6c", 0, 0, 0.2665], ["O", "18h", 0.1646, 0.8354, 0.0649]], "relaxed_in": "r²SCAN", "starting_structure": "a calculated one from the Alexandria database"}, "values": {"band_gap_eV": 2.14, "gap_type": "direct", "valence_top_at": "zone-boundary point k = (0, 0.5, 1)", "conduction_bottom_at": "zone-boundary point k = (0, 0.5, 1)", "least_direct_gap_eV": 2.14, "band_gap_with_spin_orbit_eV": 2.14}, "ground_state": {"method": "r²SCAN", "program": "dft", "energy_above_hull_meV_per_atom": 14, "band_gap_eV": 0.93, "magnetic_order": "none"}, "notes_on_the_results": {"notes": ["Spin–orbit coupling doesn't change the gap in r²SCAN on this structure, and so is taken not to change HSE06's."]}, "run_times": {"this_property": ["HSE06 single point with band energies (15 atoms, 108 k-points, bands at 3 k-points): 30 s on 16 vCPUs (Intel Xeon).", "r²SCAN+SOC single point with band energies (15 atoms, 108 k-points, with a search for the band edges over many further k-points): 8 s on 16 vCPUs (Intel Xeon).", "Together these used 10 vCPU-minutes.", "Of these, the runs added for a study of the band edges with spin–orbit coupling (methods run: r²SCAN+SOC) used 2.1 vCPU-minutes.", "A calculation may also rest on runs that weren't added for it."]}}